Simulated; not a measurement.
{"material": "TiAl(101) on AlF₃(10−10) (rhombohedral trifluoride structure)", "family": "metal films on oxides and halides", "design": {"metal": "TiAl(101)", "substrate": "AlF3(10-10)"}, "interface": "TiAl(101) on AlF₃(10−10) (rhombohedral trifluoride structure)", "metal_structure": "L1₀", "model": "A clean film on a clean face, at 0 K. It is strained to a common cell with at least six of its atoms to a layer, and never to a smaller one or a multiple of that, even where the two lattices match, so it usually meets the face at many different sites. The work of adhesion is the work to part them, or twice the metal's surface energy if that is less. The contact angle follows from it by the Young–Dupré equation.", "method": "r²SCAN+rVV10 with PAW at 450 eV, in the DFT code. The learned potential PET-MAD searched for the face's reconstruction and the film's placing, and DFT relaxed the lowest that it found, with the ceramic's lower half held and the film's outer layers rigid. There is no dipole correction. Each material's crystal and surface energy, and an insulator's band edges, were calculated once beforehand, and aren't among this design's timed runs.", "check_against_measurements": {"summary": "The work of adhesion was compared with published wetting, mostly read at second hand (Harding 1970, Ogino 1973, Li 1992, Gladkikh 2015, and others). Nearly all is of liquid drops, whose works were divided by 0.78, the median ratio of the liquids' measured tensions to the calculated surface energies. On 46 pairs, changes were 0.73 J/m² off, against 0.84 for predicting none, but changes of substrate alone were no better than predicting none, and Fe, Co and Ni on silica came out about 1 J/m² too low. So the least change is supported only for a change of metal. A single contact angle, fitted to all pairs, does better, at 0.60. Pairs that reacted in the laboratory were left out, though some are allowed here, such as Ti on MgO. The angle was not scored, and the height and the barrier are unchecked. Three pairs that were found later, on Y₂O₃ and BaTiO₃, were missed by 0.4 to 0.6 J/m², and leave those figures nearly as they are. Only 16 of the listed crystals were compared, so the rest are unchecked, as are films of Sb, Bi and compounds.", "properties": {"work of adhesion": {"bar": "missed, with an error in a change of 0.73 J/m² where at most 0.45 was allowed, and 73% of signs right where 80% were needed", "least_change_taken_as_resolved": "0.8 J/m²"}}, "failed": {"a work of adhesion's change between two substrates": "an error in a change of 0.68 J/m², against a bar of 0.45 and 0.60 for predicting no change"}}, "warnings": ["The film is perfectly ordered, and none of its elements is let gather at a face. Its contact angle is only formal."], "work_of_adhesion_J_per_m2": 1.11, "work_to_part_J_per_m2": 1.11, "work_to_part_before_sides_relax_J_per_m2": 2.7, "work_to_part_by_PET_MAD_J_per_m2": 0.89, "given_back_as_sides_relax_J_per_m2": {"film": 0.29, "ceramic": 1.3}, "contact_angle_degrees": 117, "metal_surface_energy_J_per_m2": 2.05, "ceramic_surface_energy_mean_of_both_faces_J_per_m2": 1.28, "first_layer_above_highest_ceramic_atom_angstrom": 1.77, "first_layer_to_nearest_ceramic_atom": {"Al–F": {"least_angstrom": 2.56, "mean_angstrom": 3.05, "film_atoms": 9, "film_atoms_near_the_least": 2, "near_means_within_angstrom": 0.35}, "Al–Al": {"least_angstrom": 2.51, "mean_angstrom": 2.98, "film_atoms": 9, "film_atoms_near_the_least": 5, "near_means_within_angstrom": 0.35}, "Ti–F": {"least_angstrom": 2.02, "mean_angstrom": 2.15, "film_atoms": 9, "film_atoms_near_the_least": 8, "near_means_within_angstrom": 0.35}, "Ti–Al": {"least_angstrom": 3.08, "mean_angstrom": 3.38, "film_atoms": 9, "film_atoms_near_the_least": 4, "near_means_within_angstrom": 0.35}}, "in_the_top_angstrom_of_a_cell_of_the_bare_face": "2 F", "area_angstrom2": 120.0, "film_principal_strains": [-0.0108, -0.0266], "angle_as_laid_between_film_shortest_in_plane_bond_and_face_shortest_repeat_degrees": 90.0, "k_mesh": [5, 1, 1], "electron_barrier_with_HSE06_edges_eV": 2.95, "ceramic_HSE06_gap_on_its_mesh_eV": 10.71, "barrier_range_over_the_middle_atoms_eV": 1.44, "barrier_definition": "The bulk's HSE06 conduction edge, lined up on the electrostatic potential at the slab's middle atoms, less the slab's r²SCAN+rVV10 Fermi level. The range is the span of those atoms' line-ups. That span is between single sites of a thin, relaxed slab, and isn't the mean's error. In 173 test designs the innermost atoms alone moved the mean by at most about 0.25 eV.", "bulk_HSE06_and_r2SCAN_edges_seconds_on_16_CPUs": 45, "crystals": ["AlF₃ is indexed in R-3c, with a = 4.802 Å, c = 12.491 Å, as DFT relaxed it. It started from the Crystallography Open Database's entry 1000467, which PET-MAD relaxed first.", "TiAl is indexed in P4/mmm, with a = 2.806 Å, c = 4.057 Å, as DFT relaxed it. It started from the Materials Project's entry mp-1953, which PET-MAD relaxed first."], "structure_relaxed_by_PET_MAD": {"cell_angstrom": [[-1.723, 4.482, 0.0], [-23.319, -8.964, 0.0], [0.0, 0.0, 28.35]], "elements": ["F", "F", "F", "F", "F", "F", "Al", "Al", "Al", "Al", "F", "F", "F", "F", "F", "F", "F", "F", "F", "F", "F", "F", "Al", "Al", "Al", "Al", "F", "F", "F", "F", "F", "F", "F", "F", "F", "F", "F", "F", "Al", "Al", "Al", "Al", "F", "F", "F", "F", "F", "F", "F", "F", "F", "F", "F", "F", "Al", "Al", "Al", "Al", "F", "F", "F", "F", "F", "F", "F", "F", "F", "F", "F", "F", "Al", "Al", "Al", "Al", "F", "F", "F", "F", "F", "F", "F", "F", "F", "F", "F", "F", "Al", "Al", "Al", "Al", "F", "F", "F", "F", "F", "F", "Ti", "Ti", "Ti", "Ti", "Ti", "Ti", "Ti", "Ti", "Ti", "Al", "Al", "Al", "Al", "Al", "Al", "Al", "Al", "Al", "Ti", "Ti", "Ti", "Ti", "Ti", "Ti", "Ti", "Ti", "Ti", "Al", "Al", "Al", "Al", "Al", "Al", "Al", "Al", "Al", "Ti", "Ti", "Ti", "Ti", "Ti", "Ti", "Ti", "Ti", "Ti", "Al", "Al", "Al", "Al", "Al", "Al", "Al", "Al", "Al", "Ti", "Ti", "Ti", "Ti", "Ti", "Ti", "Ti", "Ti", "Ti", "Al", "Al", "Al", "Al", "Al", "Al", "Al", "Al", "Al"], "positions_angstrom": [[-9.545, -3.097, 5.5], [-21.205, -7.579, 5.5], [-5.054, 2.615, 5.503], [-16.714, -1.867, 5.503], [-7.877, 0.176, 6.797], [-19.537, -4.306, 6.797], [-4.026, -1.445, 6.904], [-15.685, -5.927, 6.904], [-11.508, 0.614, 6.903], [-23.168, -3.868, 6.903], [-1.625, 1.316, 6.797], [-13.285, -3.166, 6.797], [-11.884, -1.04, 6.922], [-23.544, -5.522, 6.922], [-5.413, -0.468, 6.921], [-17.072, -4.95, 6.921], [-6.192, 1.727, 7.905], [-17.852, -2.755, 7.905], [-10.993, -3.19, 7.902], [-22.653, -7.672, 7.902], [-3.051, -0.632, 8.058], [-14.711, -5.113, 8.058], [-0.953, 2.166, 8.077], [-12.613, -2.316, 8.077], [-6.809, -0.006, 8.078], [-18.469, -4.488, 8.078], [-10.241, 0.665, 8.059], [-21.901, -3.817, 8.059], [-7.124, -1.751, 8.369], [-18.784, -6.233, 8.369], [-2.355, 3.25, 8.37], [-14.015, -1.231, 8.37], [-1.512, 0.986, 9.309], [-13.172, -3.496, 9.309], [-8.015, 0.495, 9.309], [-19.675, -3.987, 9.309], [-11.724, -1.414, 9.477], [-23.383, -5.896, 9.477], [-7.773, -2.988, 9.477], [-19.433, -7.47, 9.477], [-1.943, -0.747, 9.477], [-13.603, -5.229, 9.477], [-5.545, -0.08, 9.477], [-17.205, -4.562, 9.477], [-4.12, 2.014, 9.749], [-15.78, -2.468, 9.749], [-9.263, -2.014, 9.749], [-20.922, -6.496, 9.749], [-10.154, 0.222, 10.598], [-21.818, -4.254, 10.596], [-3.281, -0.25, 10.593], [-14.938, -4.716, 10.592], [-7.004, -2.159, 10.893], [-18.655, -6.574, 10.83], [-4.76, 0.742, 10.842], [-16.437, -3.73, 10.84], [-10.59, -1.508, 10.857], [-22.263, -5.986, 10.844], [-2.538, 3.636, 10.875], [-14.185, -0.852, 10.902], [-10.97, -3.238, 11.242], [-22.645, -7.724, 11.173], [-6.211, 1.777, 11.132], [-17.874, -2.687, 11.18], [-5.43, -0.484, 11.97], [-17.055, -4.95, 11.998], [-11.885, -1.027, 12.016], [-23.596, -5.53, 11.965], [-3.996, 1.468, 12.331], [-15.654, -2.943, 12.29], [-23.305, -8.998, 12.241], [-11.627, -4.55, 12.291], [-7.525, 2.282, 12.229], [-19.251, -2.166, 12.218], [-9.488, -1.541, 12.332], [-21.232, -6.025, 12.342], [-7.917, 0.537, 12.528], [-19.68, -3.902, 12.389], [-1.439, 1.007, 12.544], [-13.081, -3.525, 12.569], [-2.506, 3.178, 13.291], [-14.051, -1.37, 13.383], [-7.179, -1.736, 13.35], [-18.937, -6.089, 13.217], [-10.96, -3.95, 13.898], [-22.574, -8.449, 13.769], [-8.647, -0.661, 13.612], [-20.386, -5.045, 13.534], [-2.786, 1.42, 13.628], [-14.501, -3.222, 13.578], [-6.503, 2.281, 13.691], [-18.424, -2.304, 13.803], [-3.016, -0.346, 14.039], [-14.815, -4.998, 13.699], [-9.998, 0.546, 13.931], [-21.718, -3.864, 13.796], [-3.566, 3.605, 15.798], [-6.203, 2.617, 15.667], [-8.803, 1.62, 15.761], [-11.323, 0.624, 15.673], [-13.822, -0.327, 15.726], [-16.453, -1.278, 15.664], [-18.982, -2.341, 15.772], [-21.632, -3.371, 15.779], [-24.27, -4.301, 15.75], [-1.366, 1.902, 15.99], [-4.061, 0.957, 16.04], [-6.623, -0.11, 15.936], [-9.17, -1.17, 16.1], [-11.726, -2.07, 16.003], [-14.284, -3.054, 16.093], [-16.87, -4.064, 15.983], [-19.458, -5.098, 16.02], [-22.081, -6.097, 15.979], [-2.378, 0.598, 18.219], [-4.962, -0.416, 18.218], [-7.525, -1.425, 18.248], [-10.124, -2.442, 18.252], [-12.701, -3.41, 18.249], [-15.3, -4.408, 18.236], [-17.892, -5.391, 18.241], [-20.493, -6.387, 18.25], [-23.087, -7.39, 18.241], [-1.939, 3.345, 18.165], [-4.543, 2.366, 18.187], [-7.116, 1.338, 18.13], [-9.706, 0.343, 18.175], [-12.282, -0.654, 18.155], [-14.88, -1.624, 18.174], [-17.451, -2.635, 18.158], [-20.058, -3.628, 18.178], [-22.655, -4.632, 18.165], [-2.934, 2.087, 20.543], [-5.525, 1.091, 20.543], [-8.116, 0.095, 20.543], [-10.707, -0.901, 20.543], [-13.298, -1.897, 20.543], [-15.889, -2.893, 20.543], [-18.48, -3.889, 20.543], [-21.071, -4.885, 20.543], [-23.662, -5.881, 20.543], [-2.5, 4.826, 20.543], [-5.091, 3.83, 20.543], [-7.682, 2.834, 20.543], [-10.273, 1.838, 20.543], [-12.864, 0.842, 20.543], [-15.455, -0.154, 20.543], [-18.046, -1.15, 20.543], [-20.637, -2.146, 20.543], [-23.228, -3.142, 20.543], [-3.492, 3.537, 22.85], [-6.083, 2.541, 22.85], [-8.674, 1.545, 22.85], [-11.265, 0.549, 22.85], [-13.856, -0.447, 22.85], [-16.447, -1.443, 22.85], [-19.038, -2.439, 22.85], [-21.629, -3.435, 22.85], [-24.22, -4.43, 22.85], [-1.335, 1.794, 22.85], [-3.926, 0.798, 22.85], [-6.517, -0.198, 22.85], [-9.108, -1.194, 22.85], [-11.699, -2.19, 22.85], [-14.29, -3.186, 22.85], [-16.881, -4.182, 22.85], [-19.472, -5.178, 22.85], [-22.063, -6.174, 22.85]]}, "structure_relaxed_by_DFT": {"cell_angstrom": [[-1.723, 4.482, 0.0], [-23.319, -8.964, 0.0], [0.0, 0.0, 28.35]], "elements": ["F", "F", "F", "F", "F", "F", "Al", "Al", "Al", "Al", "F", "F", "F", "F", "F", "F", "F", "F", "F", "F", "F", "F", "Al", "Al", "Al", "Al", "F", "F", "F", "F", "F", "F", "F", "F", "F", "F", "F", "F", "Al", "Al", "Al", "Al", "F", "F", "F", "F", "F", "F", "F", "F", "F", "F", "F", "F", "Al", "Al", "Al", "Al", "F", "F", "F", "F", "F", "F", "F", "F", "F", "F", "F", "F", "Al", "Al", "Al", "Al", "F", "F", "F", "F", "F", "F", "F", "F", "F", "F", "F", "F", "Al", "Al", "Al", "Al", "F", "F", "F", "F", "F", "F", "Ti", "Ti", "Ti", "Ti", "Ti", "Ti", "Ti", "Ti", "Ti", "Al", "Al", "Al", "Al", "Al", "Al", "Al", "Al", "Al", "Ti", "Ti", "Ti", "Ti", "Ti", "Ti", "Ti", "Ti", "Ti", "Al", "Al", "Al", "Al", "Al", "Al", "Al", "Al", "Al", "Ti", "Ti", "Ti", "Ti", "Ti", "Ti", "Ti", "Ti", "Ti", "Al", "Al", "Al", "Al", "Al", "Al", "Al", "Al", "Al", "Ti", "Ti", "Ti", "Ti", "Ti", "Ti", "Ti", "Ti", "Ti", "Al", "Al", "Al", "Al", "Al", "Al", "Al", "Al", "Al"], "positions_angstrom": [[-9.545, -3.097, 5.5], [-21.205, -7.579, 5.5], [-5.054, 2.615, 5.503], [-16.714, -1.867, 5.503], [-7.877, 0.176, 6.797], [-19.537, -4.306, 6.797], [-4.026, -1.445, 6.904], [-15.685, -5.927, 6.904], [-11.508, 0.614, 6.903], [-23.168, -3.868, 6.903], [-1.625, 1.316, 6.797], [-13.285, -3.166, 6.797], [-11.884, -1.04, 6.922], [-23.544, -5.522, 6.922], [-5.413, -0.468, 6.921], [-17.072, -4.95, 6.921], [-6.192, 1.727, 7.905], [-17.852, -2.755, 7.905], [-10.993, -3.19, 7.902], [-22.653, -7.672, 7.902], [-3.051, -0.632, 8.058], [-14.711, -5.113, 8.058], [-0.953, 2.166, 8.077], [-12.613, -2.316, 8.077], [-6.809, -0.006, 8.078], [-18.469, -4.488, 8.078], [-10.241, 0.665, 8.059], [-21.901, -3.817, 8.059], [-7.124, -1.751, 8.369], [-18.784, -6.233, 8.369], [-2.355, 3.25, 8.37], [-14.015, -1.231, 8.37], [-1.512, 0.986, 9.309], [-13.172, -3.496, 9.309], [-8.015, 0.495, 9.309], [-19.675, -3.987, 9.309], [-11.724, -1.414, 9.477], [-23.383, -5.896, 9.477], [-7.773, -2.988, 9.477], [-19.433, -7.47, 9.477], [-1.943, -0.747, 9.477], [-13.603, -5.229, 9.477], [-5.545, -0.08, 9.477], [-17.205, -4.562, 9.477], [-4.12, 2.014, 9.749], [-15.78, -2.468, 9.749], [-9.263, -2.014, 9.749], [-20.922, -6.496, 9.749], [-10.159, 0.215, 10.57], [-21.822, -4.256, 10.572], [-3.287, -0.252, 10.569], [-14.941, -4.719, 10.567], [-6.998, -2.177, 10.878], [-18.642, -6.59, 10.808], [-4.762, 0.737, 10.867], [-16.438, -3.736, 10.864], [-10.586, -1.515, 10.874], [-22.271, -5.984, 10.869], [-2.538, 3.648, 10.851], [-14.171, -0.857, 10.867], [-10.976, -3.245, 11.224], [-22.674, -7.714, 11.162], [-6.218, 1.76, 11.123], [-17.877, -2.705, 11.173], [-5.44, -0.513, 11.945], [-17.061, -4.98, 11.973], [-11.885, -1.022, 11.996], [-23.614, -5.505, 11.948], [-3.993, 1.442, 12.332], [-15.639, -2.975, 12.289], [-23.337, -8.983, 12.248], [-11.638, -4.564, 12.284], [-7.53, 2.253, 12.24], [-19.264, -2.195, 12.223], [-9.469, -1.545, 12.298], [-21.23, -6.019, 12.326], [-7.922, 0.511, 12.517], [-19.691, -3.927, 12.382], [-1.487, 0.996, 12.523], [-13.093, -3.545, 12.51], [-2.523, 3.184, 13.258], [-14.036, -1.386, 13.353], [-7.174, -1.766, 13.345], [-18.946, -6.117, 13.195], [-10.981, -3.936, 13.859], [-22.599, -8.396, 13.735], [-8.651, -0.685, 13.632], [-20.384, -5.065, 13.572], [-2.79, 1.446, 13.671], [-14.477, -3.263, 13.592], [-6.472, 2.277, 13.654], [-18.407, -2.313, 13.77], [-3.039, -0.322, 14.103], [-14.798, -5.037, 13.67], [-10.032, 0.5, 13.886], [-21.724, -3.892, 13.78], [-3.548, 3.614, 15.809], [-6.179, 2.62, 15.636], [-8.788, 1.688, 15.77], [-11.309, 0.678, 15.627], [-13.773, -0.256, 15.683], [-16.451, -1.234, 15.651], [-18.968, -2.285, 15.732], [-21.662, -3.3, 15.747], [-24.252, -4.261, 15.723], [-1.353, 1.913, 15.994], [-4.044, 0.984, 16.058], [-6.616, -0.075, 15.96], [-9.162, -1.136, 16.107], [-11.71, -2.023, 16.045], [-14.257, -3.023, 16.085], [-16.854, -4.028, 16.001], [-19.46, -5.046, 16.04], [-22.066, -6.061, 15.996], [-2.373, 0.64, 18.218], [-4.961, -0.374, 18.219], [-7.526, -1.387, 18.26], [-10.116, -2.41, 18.275], [-12.692, -3.371, 18.264], [-15.29, -4.362, 18.249], [-17.887, -5.343, 18.254], [-20.483, -6.352, 18.269], [-23.074, -7.352, 18.256], [-1.927, 3.383, 18.156], [-4.541, 2.4, 18.194], [-7.111, 1.379, 18.135], [-9.703, 0.38, 18.159], [-12.275, -0.616, 18.162], [-14.872, -1.585, 18.16], [-17.448, -2.592, 18.15], [-20.053, -3.582, 18.169], [-22.647, -4.596, 18.152], [-2.934, 2.138, 20.534], [-5.525, 1.142, 20.534], [-8.116, 0.146, 20.534], [-10.708, -0.85, 20.534], [-13.298, -1.846, 20.534], [-15.89, -2.841, 20.534], [-18.481, -3.837, 20.534], [-21.072, -4.833, 20.534], [-23.663, -5.829, 20.534], [-2.5, 4.877, 20.534], [-5.091, 3.881, 20.534], [-7.682, 2.885, 20.534], [-10.273, 1.889, 20.534], [-12.864, 0.893, 20.534], [-15.455, -0.103, 20.534], [-18.046, -1.099, 20.534], [-20.637, -2.094, 20.534], [-23.228, -3.09, 20.534], [-3.492, 3.589, 22.842], [-6.083, 2.593, 22.842], [-8.674, 1.597, 22.842], [-11.265, 0.601, 22.842], [-13.856, -0.395, 22.842], [-16.447, -1.391, 22.842], [-19.038, -2.387, 22.842], [-21.629, -3.383, 22.842], [-24.22, -4.379, 22.842], [-1.335, 1.846, 22.842], [-3.926, 0.85, 22.842], [-6.517, -0.146, 22.842], [-9.108, -1.142, 22.842], [-11.699, -2.138, 22.842], [-14.29, -3.134, 22.842], [-16.881, -4.13, 22.842], [-19.472, -5.126, 22.842], [-22.063, -6.122, 22.842]]}, "run_times": ["search of a film's placings with PET-MAD (168 atoms): 220 s on 16 vCPUs (AMD EPYC).", "r²SCAN+rVV10 relaxation of a slab, 5 runs (72 to 168 atoms): 75 to 1,345 s each on 16 vCPUs (AMD EPYC, Intel Xeon).", "r²SCAN+rVV10 levels of a slab (168 atoms): 67 s on 16 vCPUs (Intel Xeon)."]}